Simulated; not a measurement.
{"formula": "ErSF", "space_group": "P4/nmm", "property": "surface energy and band edges", "of": {"face": "(1 0 1)", "termination": "S, with F at 0.47 Å beneath it as cut"}, "method": {"name": "r²SCAN on a slab, with HSE06 for the band edges that are marked so", "program": "our DFT code", "known_error": "In our tests on ten faces, ionisation energies were on average 0.4 eV off in HSE06 and 0.8 in r²SCAN, and up to 1.1 and 1.7 too low (MgO), and seven faces' affinities 0.3 and 0.4 eV off on average, and up to 0.9 and 1.2; the surface energy is untested."}, "notes": ["The band edges are the crystal's own, and leave out the face's states in the gap.", "The cut breaks 13.9 Er–S (2.77 Å) and 7.0 Er–F (2.41 Å) bonds per nm², for the two new faces together.", "The band edges leave out the 4f levels of Er, which may really lie in the gap and set the ionisation energy or the affinity.", "The slab is bare and stoichiometric. A learned potential (PET-OMat) chose its cut and starting positions, from which r²SCAN relaxed it, with its middle held. A reconstruction may have been missed.", "The remaining notes are on the crystal's structure and ground state.", "Er is calculated as trivalent, with its 4f electrons held in the core, so their moment and levels are left out. Its PAW file is pslibrary's, regenerated with an added f projector that was set by agreement with VASP.", "The gap in r²SCAN is typically 20 to 30% too narrow, by our tests."], "caution": "The crystal's structure or ground state is in some doubt; see the notes after the results.", "values": {"surface_energy_J_per_m2": 1.1, "ionisation_energy_eV": 6.65, "electron_affinity_eV": 4.91, "ionisation_energy_hse06_eV": 7.02, "electron_affinity_hse06_eV": 4.78, "gap_at_face_eV": 1.39, "filled_surface_states_above_valence_top_eV": 0.36, "tensile_surface_stress_averaged_over_directions_N_per_m": 1.8, "outer_atoms_move_out_from_slab_middle_A": {"S": 0.07}}, "structure": {"origin_choice": 2, "cell": {"a": 3.722, "c": 6.759}, "sites": [["Er", "2c", 0.25, 0.25, 0.2258], ["S", "2c", 0.25, 0.25, 0.645], ["F", "2a", 0.75, 0.25, 0]], "relaxed_in": "r²SCAN", "starting_structure": "a measured one from the Crystallography Open Database", "slab": {"atoms": 84, "thickness_A": 22.8, "surface_cell": {"a": 7.44, "b": 7.72, "gamma": 90.0}}}, "ground_state": {"method": "r²SCAN", "program": "our DFT code", "energy_above_hull_meV_per_atom": 0, "magnetic_order_without_4f_moments": "none"}, "notes_on_the_results": {"notes": ["Relaxing doubles the face's cell.", "The remaining notes are on the crystal's structure and ground state.", "Learned potentials relaxed some other structures of this formula and put them higher, and DFT didn't calculate them, so one may still be lower."]}, "run_times": {"this_property": ["The learned potential PET-OMat, first guess at the structure, which DFT may not use (6 atoms): 8 s on 4 vCPUs (AMD EPYC).", "The learned potential PET-OMat, screening and relaxations of candidate slabs, 3 runs (at most 128 atoms): from 46 s (1 face) to 2.6 min (12 faces) on 16 vCPUs, summing to 4.1 min.", "Our DFT code, r²SCAN relaxation in a fixed cell, 2 runs (25 k-points, cell with vacuum): 14 s (12 atoms, 4 steps) and 14 s (18 atoms, 2 steps) on 4 vCPUs (AMD EPYC).", "Our DFT code, r²SCAN relaxation in a fixed cell, 4 runs (cell with vacuum): from 12 s (24 atoms, 15 k-points, 5 steps) to 53 s (84 atoms, 9 k-points, 5 steps) on 16 vCPUs (AMD EPYC), summing to 2.0 min.", "Our DFT code, r²SCAN single point, 8 runs: from 6 s (6 atoms, 144 k-points) to 24 s (24 atoms, 18 k-points, cell with vacuum) on 4 vCPUs (AMD EPYC), summing to 93 s.", "Our DFT code, r²SCAN single point, 4 runs (cell with vacuum): from 13 s (36 atoms, 18 k-points) to 43 s (84 atoms, 9 k-points) on 16 vCPUs (AMD EPYC), summing to 1.7 min.", "Our DFT code, r²SCAN single point with band energies, 3 runs (cell with vacuum): from 10 s (18 atoms, 36 k-points, bands at 23 k-points) to 82 s (84 atoms, 9 k-points, bands at 20 k-points) on 16 vCPUs (AMD EPYC), summing to 1.9 min.", "Our DFT code, r²SCAN single point with band energies, 2 runs (6 atoms, bands at 1 k-point): 4 s (108 k-points) and 5 s (64 k-points) on 4 vCPUs (AMD EPYC).", "Our DFT code, HSE06 single point, 4 runs: from 14 s (6 atoms, 108 k-points) to 85 min (60 atoms, 4 k-points, cell with vacuum) on 16 vCPUs (AMD EPYC), summing to 89 min.", "Together these used 26 vCPU-hours.", "These runs were for 3 cuts of its faces together."]}}